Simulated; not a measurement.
{"series": "Scattering at the faces of Ir (fcc), with one adsorbed F in the cell", "what_changes": "the face", "about": "These values are gathered from the members' own records, and the series may have further members that aren't given here. A pair of members is compared in the methods that have both. The methods disagree on it if two put it in opposite orders, each by more than any stated margin, and it's otherwise too close to tell if one is within that margin. Signs are counted likewise. A percentage is null where the mean size is within the margin. Agreement between methods doesn't show that they're right.", "quantities": [{"quantity": "the defect's cross-section, in Å²", "methods_and_checks": ["Plane-wave PAW DFT in the DFT code gave the probabilities with which the face reflects each Bloch state at the Fermi level of a half-infinite crystal into each other one. Boltzmann's equation then gave what that costs a current along the face, with the crystal's own band velocities and one mean free path for all states. Nothing is fitted. Structures were relaxed in r²SCAN (with rVV10 under a sheet), in cells about 1 nm wide, but for steps and ordered layers. A learned potential first relaxed any defects and roughness, and annealed or melted any cover that was laid at random, which may have ordered. All methods share those structures. Faces and their endings were chosen by their geometry, and not by their energies. drift_lost is 0 for a face that keeps every electron's velocity along it, and 1 for a diffuse one, and it passes 1 where electrons are turned back. One minus it is the specularity that gives a thick film the same resistivity under Fuchs' boundary condition on this crystal's own Fermi surface. That isn't the one that the free-electron formula would fit, nor the share that keeps its wavevector. The added resistivity times the thickness is for one such face on a film that is much thicker than the mean free path, and doesn't depend on that path. Both are means over the current's directions in the face, unless one is named. A point defect's cross-section is the rise in drift_lost over the flat bare face's, times the area for each defect. The atoms are frozen. Left out are roughness on scales beyond the cell, any conduction by surface states or by a covering layer itself, collisions while an electron lingers at the face, and a thin film's own quantised bands. This method missed its lab check. The main method differed from 14 measured rises in resistivity of thin single-crystal films, of 6 elemental metals, by a factor of 1.8 on average (all too low), with a guessed roughness or cover and the other face diffuse. In the one magnet it was over fourfold too low. It differed from 12 measured effects of covering or roughening a face by a factor of 2.0 on average, and on differences between one metal's covers did hardly better than predicting none. Nearly all of those measurements are from one laboratory. No compound has a firm check. Earlier calculations of scattering at faces missed too. For adsorbates in eight small cells, a cutoff of 570 eV, a thicker slab and a denser self-consistent mesh each moved drift_lost by at most 1.5%, four times the summed k-points by at most 3% (but one bare face's by 7%), and a deeper and finer relaxation by at most 6%. Cells 1.5 times as wide moved it by at most 3% for four rough faces and by +13% for an oxidised one, and raised four lone adsorbates' cross-sections by 0 to 23%. A smearing of 0.2 eV can itself change a face's reflections. Quantum wave packets, in tight-binding models fitted to DFT, were run on wide unrelaxed films 4 to 10 nm thick, with a lifetime of 15 fs. Their rise over the bulk's resistivity was the following multiple of this model's for the same finite film: 1.07 to 1.4 for rough Cu(111) and Cu(100), 1.4 to 1.6 for rough Rh(111), 1.6 to 2.4 for rough Mo(100), 0.8 to 0.9 for flat Cu(111), 1.2 to 1.3 for flat Rh(111), and 1.6 to 1.9 for flat Mo(100). On flat Cu(100) they gave a rise of 2 to 4%, where this model gives under 0.5%."], "members": [{"member": "Ir(111)", "note": "It has one in each 102 Å².", "r²SCAN": 9.7, "PBEsol": 9.4, "LAK": 10.2, "PBEsol+SOC": 9.7}, {"member": "Ir(100)", "note": "It has one in each 118 Å².", "r²SCAN": 13.7, "PBEsol": 14.1, "LAK": 13.5, "PBEsol+SOC": 15.3}, {"member": "Ir(110)", "note": "It has one in each 125 Å².", "r²SCAN": 8.2, "PBEsol": 7.5, "LAK": 8.7, "PBEsol+SOC": 8.9}], "agreement": {"margin": 1.5, "all methods": {"on_each_member's_sign": {"agree": 3, "disagree": 0}, "on_each_pair's_order": {"agree": 2, "disagree": 0, "too_close_to_tell": 1}}, "PBEsol against r²SCAN": {"on_each_member's_sign": {"agree": 3, "disagree": 0}, "on_each_pair's_order": {"agree": 2, "disagree": 0, "too_close_to_tell": 1}, "mean_difference": -0.2, "mean_absolute_difference_as_percent_of_the_mean_size": 4.4, "mean_absolute_difference_in_changes_between_members_as_percent_of_their_mean_size": 20.0}, "LAK against r²SCAN": {"on_each_member's_sign": {"agree": 3, "disagree": 0}, "on_each_pair's_order": {"agree": 2, "disagree": 0, "too_close_to_tell": 1}, "mean_difference": 0.267, "mean_absolute_difference_as_percent_of_the_mean_size": 3.8, "mean_absolute_difference_in_changes_between_members_as_percent_of_their_mean_size": 12.7}, "PBEsol+SOC against r²SCAN": {"on_each_member's_sign": {"agree": 3, "disagree": 0}, "on_each_pair's_order": {"agree": 2, "disagree": 0, "too_close_to_tell": 1}, "mean_difference": 0.767, "mean_absolute_difference_as_percent_of_the_mean_size": 7.3, "mean_absolute_difference_in_changes_between_members_as_percent_of_their_mean_size": 29.1}}}, {"quantity": "the rise in resistivity times thickness for one defect on each nm², in µΩ cm nm", "methods_and_checks": ["Plane-wave PAW DFT in the DFT code gave the probabilities with which the face reflects each Bloch state at the Fermi level of a half-infinite crystal into each other one. Boltzmann's equation then gave what that costs a current along the face, with the crystal's own band velocities and one mean free path for all states. Nothing is fitted. Structures were relaxed in r²SCAN (with rVV10 under a sheet), in cells about 1 nm wide, but for steps and ordered layers. A learned potential first relaxed any defects and roughness, and annealed or melted any cover that was laid at random, which may have ordered. All methods share those structures. Faces and their endings were chosen by their geometry, and not by their energies. drift_lost is 0 for a face that keeps every electron's velocity along it, and 1 for a diffuse one, and it passes 1 where electrons are turned back. One minus it is the specularity that gives a thick film the same resistivity under Fuchs' boundary condition on this crystal's own Fermi surface. That isn't the one that the free-electron formula would fit, nor the share that keeps its wavevector. The added resistivity times the thickness is for one such face on a film that is much thicker than the mean free path, and doesn't depend on that path. Both are means over the current's directions in the face, unless one is named. A point defect's cross-section is the rise in drift_lost over the flat bare face's, times the area for each defect. The atoms are frozen. Left out are roughness on scales beyond the cell, any conduction by surface states or by a covering layer itself, collisions while an electron lingers at the face, and a thin film's own quantised bands. This method missed its lab check. The main method differed from 14 measured rises in resistivity of thin single-crystal films, of 6 elemental metals, by a factor of 1.8 on average (all too low), with a guessed roughness or cover and the other face diffuse. In the one magnet it was over fourfold too low. It differed from 12 measured effects of covering or roughening a face by a factor of 2.0 on average, and on differences between one metal's covers did hardly better than predicting none. Nearly all of those measurements are from one laboratory. No compound has a firm check. Earlier calculations of scattering at faces missed too. For adsorbates in eight small cells, a cutoff of 570 eV, a thicker slab and a denser self-consistent mesh each moved drift_lost by at most 1.5%, four times the summed k-points by at most 3% (but one bare face's by 7%), and a deeper and finer relaxation by at most 6%. Cells 1.5 times as wide moved it by at most 3% for four rough faces and by +13% for an oxidised one, and raised four lone adsorbates' cross-sections by 0 to 23%. A smearing of 0.2 eV can itself change a face's reflections. Quantum wave packets, in tight-binding models fitted to DFT, were run on wide unrelaxed films 4 to 10 nm thick, with a lifetime of 15 fs. Their rise over the bulk's resistivity was the following multiple of this model's for the same finite film: 1.07 to 1.4 for rough Cu(111) and Cu(100), 1.4 to 1.6 for rough Rh(111), 1.6 to 2.4 for rough Mo(100), 0.8 to 0.9 for flat Cu(111), 1.2 to 1.3 for flat Rh(111), and 1.6 to 1.9 for flat Mo(100). On flat Cu(100) they gave a rise of 2 to 4%, where this model gives under 0.5%."], "members": [{"member": "Ir(111)", "note": "It has one in each 102 Å².", "r²SCAN": 0.57, "PBEsol": 0.55, "LAK": 0.61, "PBEsol+SOC": 0.61}, {"member": "Ir(100)", "note": "It has one in each 118 Å².", "r²SCAN": 1.02, "PBEsol": 1.03, "LAK": 1.01, "PBEsol+SOC": 1.17}, {"member": "Ir(110)", "note": "It has one in each 125 Å².", "r²SCAN": 0.57, "PBEsol": 0.52, "LAK": 0.61, "PBEsol+SOC": 0.65}], "agreement": {"margin": 0.2, "all methods": {"on_each_member's_sign": {"agree": 3, "disagree": 0}, "on_each_pair's_order": {"agree": 2, "disagree": 0, "too_close_to_tell": 1}}, "PBEsol against r²SCAN": {"on_each_member's_sign": {"agree": 3, "disagree": 0}, "on_each_pair's_order": {"agree": 2, "disagree": 0, "too_close_to_tell": 1}, "mean_difference": -0.02, "mean_absolute_difference_as_percent_of_the_mean_size": 3.7, "mean_absolute_difference_in_changes_between_members_as_percent_of_their_mean_size": 13.3}, "LAK against r²SCAN": {"on_each_member's_sign": {"agree": 3, "disagree": 0}, "on_each_pair's_order": {"agree": 2, "disagree": 0, "too_close_to_tell": 1}, "mean_difference": 0.0233, "mean_absolute_difference_as_percent_of_the_mean_size": 4.2, "mean_absolute_difference_in_changes_between_members_as_percent_of_their_mean_size": 11.1}, "PBEsol+SOC against r²SCAN": {"on_each_member's_sign": {"agree": 3, "disagree": 0}, "on_each_pair's_order": {"agree": 2, "disagree": 0, "too_close_to_tell": 1}, "mean_difference": 0.09, "mean_absolute_difference_as_percent_of_the_mean_size": 12.5, "mean_absolute_difference_in_changes_between_members_as_percent_of_their_mean_size": 24.4}}}]}